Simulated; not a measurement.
{"title": "H₂O breaking the Si–Si back bond of (*Ge)(*GeH)(*Si)Si(OH), with a second H₂O as the proton's relay, on Si₀.₅Ge₀.₅(100)-(2×1), with one H on each dimer atom, at site 2", "sort": "cleavage of a back bond", "process": "chemical etching, by neutral molecules or atoms in a vacuum, with no ions, light or solvent", "equation": "(*Ge)(*GeH)(*Si)Si(OH) + H₂O(g) + H₂O(g) → (*Ge)(*GeH)Si(OH)₂ + *SiH + H₂O(g)", "notation": "A star marks an atom that is bound to the rest of the solid, a dot a dangling bond, and (g) one molecule or atom in the gas.", "surface": "Si₀.₅Ge₀.₅(100)-(2×1), with one H on each dimer atom. On the reacting Si atom, OH took the place of H.", "molecules": ["H₂O, water"], "series": [{"series": "A molecule breaks one of a surface atom's bonds (the etchant: H₂O; the surface: Si₀.₅Ge₀.₅(100)-(2×1), with one H on each dimer atom; the site: 2; the bond: to *Si (a back bond); the atom's end groups: (OH); the atom's bonds to the solid: 3)", "what_changes": "the proton's relay", "here": "H₂O"}, {"series": "A molecule breaks one of a surface atom's bonds (the etchant: H₂O; the proton's relay: H₂O; the surface: Si₀.₅Ge₀.₅(100)-(2×1), with one H on each dimer atom; the site: 2; the atom's end groups: (OH); the atom's bonds to the solid: 3; the kind of bond: one to the solid)", "what_changes": "the bond", "here": "to *Si (a back bond)"}, {"series": "A molecule breaks one of a surface atom's bonds (the etchant: H₂O; the proton's relay: H₂O; the atom's end groups: (OH); the atom's bonds to the solid: 3; the kind of bond: one to the solid)", "what_changes": "the surface and its site, and where an atom has unlike bonds the one that breaks", "here": "Si₀.₅Ge₀.₅(100)-(2×1), with one H on each dimer atom; site 2; (*Ge)(*GeH)(*Si)Si(OH); bond to *Si (a back bond)"}, {"series": "A molecule breaks one of a surface atom's bonds (the etchant: H₂O; the proton's relay: H₂O; the surface: Si₀.₅Ge₀.₅(100)-(2×1), with one H on each dimer atom; the site: 2; the atom's end groups at first: (OH); the kind of bond: one to the solid; the earlier steps' gas: H₂O)", "what_changes": "the number of earlier steps on that atom, and where an atom has unlike bonds the one that breaks", "here": "0, (*Ge)(*GeH)(*Si)Si(OH), bond to *Si (a back bond)"}], "method": {"slab": "The slab was cut from the bulk crystal, with 7 atomic layers and an H-capped back. The lowest 2 layers and their H are held. For this record DFT relaxed all but the 32 held atoms of the slab's 81 (Ge₂₈Si₂₈H₂₄O), in a periodic cell of 11.07 by 11.07 Å at 90° (1.22 nm²) that is 27.5 Å high. The cell's sides and the held atoms' places were set beforehand, with our DFT code, another plane-wave PAW code.", "dft": "Plane-wave PAW DFT in VASP 6.6.1, with a cutoff of 500 eV, a 2×2 mesh of k-points shifted from Γ by 0.5 and 0.5 of a step, Gaussian smearing of 0.01 eV and a dipole correction. Each gas is one molecule in a box, at the same cutoff. The PAW datasets are VASP's Ge_GW, H_GW, O_GW_new and Si, whose projectors are applied in real space on slabs. Structures were converged on r²SCAN+rVV10's own forces, to 0.03 eV/Å unless a doubt says otherwise, by our optimiser, in which a learned potential only chooses the next point. Each energy is then a single point from a fresh start, with its total moment held at a whole number. Where a closed shell on a slab had orbitals that polarise easily, or a narrow gap, a start with opposed moments was tried too, and a triplet if that won, if the gap was narrow or, in r²SCAN+rVV10, if one atom had filled and empty levels close together. A molecule with a small gap was tried at other total moments. Other methods began from r²SCAN+rVV10's moments, and on a slab kept an open shell's total. The lowest state is given, and that search can miss a lower one. The values in HSE06-D3(BJ), rev-vdW-DF2 and RPBE are such single points on r²SCAN+rVV10's structures, and not those methods' own minima or saddles. RPBE has no dispersion term, so can put a state that dispersion binds, as it does a large adsorbed molecule, far too high. Short launches in RPBE start each run, seed its spins, and print the charges of r²SCAN+rVV10's orbitals, which they then hold still. Their energies and forces, of which VASP can warn, aren't used. HSE06's exact exchange is on VASP's coarser grid (PRECFOCK = Fast), which by an estimate puts about 1% of such cases off by 0.02 to 0.05 eV, or over 10% of a small value.", "search": "Paths were searched with the potential PET-MAD (PET-MAD-S 1.6, learned from r²SCAN without spin), with D3(BJ) added. From 1 choice of reacting atoms it relaxed 167 poses with the bonds half made, tried to climb from 17 of them to saddles, and drove the bonds from 16 other starts, and found 20 paths, repeats included. 8 of the lowest paths were then tried in DFT. The record gives one that runs downhill from the gas if there is one, and otherwise the lowest, preferring those without side reactions. Each saddle has a negative curvature in DFT, and was followed down on both sides. A lower path, or another reaction altogether, may exist. Any barrier between the gas and the path's start wasn't searched for in DFT. Beside those counts, a second search from 30 new starts, with another learned potential, offered DFT two further paths. The lowest product was also sought by a second search, from new starts. Adsorbed forms were then sought again, by 236 relaxations on PET-MAD, this time also keeping those in which a proton passes to a base. DFT relaxed none of the new forms.", "clusters": "A value “on a cluster” is the slab's in HSE06-D3(BJ), plus the named method's less HSE06-D3(BJ)'s on H20Ge4O3Si5, which is cut from each structure around the reacting atoms, with H on its 12 cut bonds. A gas is its own cluster. Those runs are PySCF's, all-electron and scalar-relativistic (X2C), with density fitting and no counterpoise correction. The functionals are in x2c-TZVPPall with added diffuse functions, and the VV10 and rVV10 terms are evaluated on densities that were converged without them. Whatever the cluster leaves out, such as most of a molecule's binding by dispersion, stays the hybrid's. As a test of the cut, the change from r²SCAN+rVV10 to HSE06-D3(BJ) in the barrier differs by 0.03 eV between cluster and slab, or 2% of that value. In six steps of deposition, ωB97M-V's values on a cluster lay a mean 0.07 eV (6%) from its values on the whole slab in our DFT code, mostly binding more, and 0.19 eV (25%) for one adsorption.", "zero_point_terms": "They are harmonic, from the vibrations of 17 atoms at and around the reacting bonds, with all the others held. DFT's are from central differences of 0.03 Å, which soften the turning of an X–H, so that a free H₂'s or HF's reads up to about 200i cm⁻¹. "}, "known_errors": ["Where 17 saddles from the same search were set against experiments, mostly for small molecules on silicon and metals, r²SCAN+rVV10's energy from the gas was off by 0.38 eV on average (70% of their mean size), and too low in 16. Against seven measured activation energies of eliminations from silanes, halodisilanes and germanes in the gas, r²SCAN+rVV10 with zero-point terms was off by 0.18 eV on average (8%), and missed our mark on the changes between like reactions (0.28 eV off, or about 100% of their mean size). On those molecules ωB97M-V (7%) and CCSD(T) (5%) met our marks. The highest step of one atom's removal didn't predict the measured activation energies of eight whole etches of Si and SiO₂, and missed our mark. Three of those, all by halogens or their atoms, had a stage for which no path to a stable product was found, and the other five were off by 0.8 eV on average (about 80%). These checks, and any counts of repeated searches, are from calculations in our DFT code, another code. The quickest 26 of 28 steps that were searched afresh in both codes had the same sort of outcome, though in one a search found only a part of the path. Their r²SCAN+rVV10 barriers and other energies differed by a mean 0.018 eV (under 2%), and by at most 0.05 eV but for two reaction energies (0.13 and 0.28 eV), whose searches probably found different products. The other 2 weren't compared.", "In a random 44 steps with a whole barrier, a harder search from another seed moved that by a mean 0.04 eV (3%), and lowered no highest saddle by over 0.05 eV, but in two it found only a barrier 0.3 or 0.5 eV (5 or 48%) higher. Of eight with a partial or stray path, it lowered one by 1.05 eV (75% of those barriers' mean). Of 11 with no barrier, it gave a saddle in one. ", "Energies are electronic ones, extrapolated to no smearing, with no zero-point, thermal or entropy terms and no spin–orbit coupling. They hold for this slab and coverage, and the slab's size wasn't varied for this case.", "A lower adsorbed form may still lie nearby. "], "doubts": ["The alloy is one random arrangement, with each layer half Ge and every dimer Si–Ge, whereas Ge gathers at a real face."], "reacting_bonds": {"mechanism_searched": "The reacting Si atom gains OH, and the Si atom from which it parts gains H. The proton goes by way of a second H₂O, which takes it and gives up one of its own.", "site_and_mechanism": "by a relay", "bonds_to_form": ["Si49–O82", "O85–H83", "Si42–H86"], "bonds_to_break": ["O82–H83", "O85–H86", "Si49–Si42"]}, "outcome": "One saddle was found on the path.", "values": [{"quantity": "barrier", "definition": "The energy of the saddle less that of the adsorbed complex. The path itself starts 0.30 eV above the latter, and no barrier between those two was calculated.", "eV": {"r²SCAN+rVV10": 1.54, "HSE06-D3(BJ)": 1.62, "rev-vdW-DF2": 1.47, "RPBE": 1.74, "ωB97M-V on a cluster": 1.68}, "agreement": "The slab's 3 methods with dispersion span 0.15 eV, or 10% of r²SCAN+rVV10's value.", "zero_point_term_to_add_eV": {"r²SCAN+rVV10": -0.11}}, {"quantity": "saddle's energy from the gas", "definition": "The energy of the saddle less that of the reactants apart. It's negative where the saddle lies below the gas's level.", "eV": {"r²SCAN+rVV10": 0.54, "HSE06-D3(BJ)": 0.72, "rev-vdW-DF2": 0.57, "RPBE": 1.54, "ωB97M-V on a cluster": 0.8}, "agreement": "The slab's 3 methods with dispersion agree on the sign, and span 0.18 eV, or 33% of r²SCAN+rVV10's value. RPBE, without dispersion, has the same sign as r²SCAN+rVV10.", "zero_point_term_to_add_eV": {"r²SCAN+rVV10": 0.08}}, {"quantity": "reverse barrier", "definition": "The energy of the saddle less that of the path's end.", "eV": {"r²SCAN+rVV10": 1.49, "HSE06-D3(BJ)": 1.44, "rev-vdW-DF2": 1.36, "RPBE": 1.45, "ωB97M-V on a cluster": 1.73}, "agreement": "The slab's 3 methods with dispersion span 0.13 eV, or 9% of r²SCAN+rVV10's value.", "zero_point_term_to_add_eV": {"r²SCAN+rVV10": -0.04}}, {"quantity": "adsorption energy", "definition": "The energy of the adsorbed complex less that of the reactants apart. It's negative where the gas binds, before it reacts. Only places near the reacting sites were searched.", "eV": {"r²SCAN+rVV10": -1.0, "HSE06-D3(BJ)": -0.9, "rev-vdW-DF2": -0.9, "RPBE": -0.21, "ωB97M-V on a cluster": -0.88}, "agreement": "The slab's 3 methods with dispersion agree on the sign, and span 0.10 eV, or 10% of r²SCAN+rVV10's value. RPBE, without dispersion, has the same sign as r²SCAN+rVV10.", "zero_point_term_to_add_eV": {"r²SCAN+rVV10": 0.19}}, {"quantity": "reaction energy", "definition": "The energy of the products apart less that of the reactants apart. It's negative where the step releases energy. The surface after was relaxed from this path's end, and may not be in its lowest form.", "eV": {"r²SCAN+rVV10": -0.52, "HSE06-D3(BJ)": -0.33, "rev-vdW-DF2": -0.42, "RPBE": 0.02, "ωB97M-V on a cluster": -0.53}, "agreement": "The slab's 3 methods with dispersion agree on the sign, and span 0.19 eV, or 37% of r²SCAN+rVV10's value.", "zero_point_term_to_add_eV": {"r²SCAN+rVV10": 0.02}}, {"quantity": "reaction energy to the lowest product found", "definition": "The same equation's energy, to the lowest product of a separate search over sites and conformers, which a learned potential proposed and DFT relaxed. No path to that product was calculated. This case's series take this value. Its route or site: by a relay. In it Si42 is bonded to H86, Si37, Si34 and Ge50; Si49 is bonded to O82, O80, Ge52 and Ge41; O82 is bonded to H84 and Si49; H86 is bonded to Si42.", "eV": {"r²SCAN+rVV10": -0.58, "HSE06-D3(BJ)": -0.38, "rev-vdW-DF2": -0.48, "RPBE": -0.03}, "agreement": "The slab's 3 methods with dispersion agree on the sign, and span 0.20 eV, or 34% of r²SCAN+rVV10's value."}, {"quantity": "reaction energy before anything leaves", "definition": "The energy of the path's end less that of the reactants apart.", "eV": {"r²SCAN+rVV10": -0.95, "HSE06-D3(BJ)": -0.72, "rev-vdW-DF2": -0.79, "RPBE": 0.08, "ωB97M-V on a cluster": -0.93}, "agreement": "The slab's 3 methods with dispersion agree on the sign, and span 0.23 eV, or 24% of r²SCAN+rVV10's value. RPBE, without dispersion, has the opposite sign to r²SCAN+rVV10.", "zero_point_term_to_add_eV": {"r²SCAN+rVV10": 0.11}}, {"quantity": "desorption energy of what leaves", "definition": "The energy of the products apart less that of the path's end. It includes the surface's relaxation afterwards, and no barrier to it was searched for.", "eV": {"r²SCAN+rVV10": 0.42, "HSE06-D3(BJ)": 0.38, "rev-vdW-DF2": 0.37, "RPBE": -0.06, "ωB97M-V on a cluster": 0.39}, "agreement": "The slab's 3 methods with dispersion agree on the sign, and span 0.05 eV, or 12% of r²SCAN+rVV10's value. RPBE, without dispersion, has the opposite sign to r²SCAN+rVV10.", "zero_point_term_to_add_eV": {"r²SCAN+rVV10": -0.09}}], "rate_constants": {"about": "log₁₀ of rates in s⁻¹ over one saddle at one site, by harmonic transition-state theory. Each takes its method's energies, and r²SCAN+rVV10's quantum vibrations of the atoms that the zero-point terms cover, with those under 50 cm⁻¹ raised to that. The spread is that of the methods with dispersion. It isn't the whole error, since tunnelling, other paths, anharmonic motion and the other atoms' entropy are left out. None is given where a barrier is too low for the theory, or from a molecule that the method binds by under 3kT. They haven't been checked against measurements, and aren't rates of growth or etching.", "tables": [{"of": "From the adsorbed complex over the saddle. The molecule can desorb instead, so this doesn't rank gases by how readily they react.", "rates": [{"celsius": 25, "log10_per_second": {"r²SCAN+rVV10": -13.0, "HSE06-D3(BJ)": -14.3, "rev-vdW-DF2": -11.8, "RPBE": null, "ωB97M-V on a cluster": -15.3}, "spread_in_decades": 3.5}, {"celsius": 250, "log10_per_second": {"r²SCAN+rVV10": -2.9, "HSE06-D3(BJ)": -3.7, "rev-vdW-DF2": -2.2, "RPBE": null, "ωB97M-V on a cluster": -4.2}, "spread_in_decades": 2.0}, {"celsius": 600, "log10_per_second": {"r²SCAN+rVV10": 2.5, "HSE06-D3(BJ)": 2.0, "rev-vdW-DF2": 2.9, "RPBE": null, "ωB97M-V on a cluster": 1.7}, "spread_in_decades": 1.2}]}, {"of": "Backwards from the path's end over the saddle. The molecule can desorb instead, so this doesn't rank gases by how readily they react.", "rates": [{"celsius": 25, "log10_per_second": {"r²SCAN+rVV10": -12.5, "HSE06-D3(BJ)": -11.7, "rev-vdW-DF2": -10.4, "RPBE": null, "ωB97M-V on a cluster": -16.5}, "spread_in_decades": 6.1}, {"celsius": 250, "log10_per_second": {"r²SCAN+rVV10": -2.1, "HSE06-D3(BJ)": -1.7, "rev-vdW-DF2": -0.9, "RPBE": null, "ωB97M-V on a cluster": -4.4}, "spread_in_decades": 3.5}, {"celsius": 600, "log10_per_second": {"r²SCAN+rVV10": 3.3, "HSE06-D3(BJ)": 3.6, "rev-vdW-DF2": 4.0, "RPBE": null, "ωB97M-V on a cluster": 1.9}, "spread_in_decades": 2.1}]}]}, "states": {"about": "All of these are r²SCAN+rVV10's, unless a key names another method. An atom's number is its place in the cell, and a bonded neighbour is any atom within about 1.3 times the sum of the covalent radii, which at a saddle can be a mere contact. Energies count from the surface before the step, with any arriving gas far away. An imaginary wavenumber is from DFT's curvature along a direction that the optimiser's model gave, so its size is roughly a lower limit. Stiff vibrations are the harmonic ones above 1300 cm⁻¹, of the atoms around the reacting bonds alone. A slab's gap and edges are those of the whole thin slab at its k-points, surface states and underside included, so they aren't the material's own. Those points omit Γ, so they can overstate even the slab's gap, and serve only to compare states. Where a molecule has no bound empty level, its LUMO is a state of its box. The dipole is the whole cell's, and is positive where its positive end is on top. Bader's charges are left out where their basins were doubtful, and on a slab with covalent bonds between like atoms, where their signs can mislead. Hirshfeld's are on another scale, and are usually several times smaller. ", "in_order": [{"state": "the surface before the step", "is": "a minimum", "lengths_Å": {"Si49–Si42": 2.36}, "stiff_vibrations_per_cm": [2065, 2093, 3816], "bonded_neighbours_Å": {"Si42": "Si49 2.36, Si37 2.36, Si34 2.39, Ge50 2.41", "Si49": "O80 1.66, Si42 2.36, Ge41 2.41, Ge52 2.47"}, "hirshfeld_charges_e": {"Si42": 0.0, "Si49": 0.18}, "gap_eV": {"r²SCAN+rVV10": 1.63, "HSE06-D3(BJ)": 2.02}, "band_edges_from_the_vacuum_eV": {"r²SCAN+rVV10": {"highest_filled": -4.92, "lowest_empty": -3.29}, "HSE06-D3(BJ)": {"highest_filled": -5.14, "lowest_empty": -3.12}}, "dipole_e_Å": 0.1}, {"state": "the first arriving gas", "is": "a molecule of H₂O", "lengths_Å": {"O82–H83": 0.96}, "stiff_vibrations_per_cm": [1629, 3778, 3882], "bonded_neighbours_Å": {"O82": "H83 0.96, H84 0.96", "H83": "O82 0.96"}, "hirshfeld_charges_e": {"O82": -0.31, "H83": 0.15}, "homo_lumo_gap_eV": {"r²SCAN+rVV10": 7.19, "HSE06-D3(BJ)": 7.95}}, {"state": "the second arriving gas", "is": "a molecule of H₂O", "lengths_Å": {"O85–H86": 0.96}, "stiff_vibrations_per_cm": [1629, 3778, 3882], "bonded_neighbours_Å": {"O85": "H86 0.96, H87 0.96", "H86": "O85 0.96"}, "hirshfeld_charges_e": {"O85": -0.31, "H86": 0.15}, "homo_lumo_gap_eV": {"r²SCAN+rVV10": 7.19, "HSE06-D3(BJ)": 7.95}}, {"state": "the adsorbed complex", "is": "a minimum off the path, the lowest that was found with the gas whole, which may lie at another site", "energy_eV": -1.0, "lengths_Å": {"O85–H83": 1.99, "O82–H83": 0.98, "O85–H86": 0.97, "O82–H81": 1.69, "H86–O80": 1.92}, "bonded_neighbours_Å": {"O80": "H81 0.99, Si49 1.65", "H81": "O80 0.99", "O82": "H84 0.96, H83 0.98", "H83": "O82 0.98", "O85": "H87 0.96, H86 0.97", "H86": "O85 0.97"}, "hirshfeld_charges_e": {"O80": -0.29, "H81": 0.11, "O82": -0.24, "H83": 0.12, "O85": -0.25, "H86": 0.12}, "gap_eV": {"r²SCAN+rVV10": 1.64, "HSE06-D3(BJ)": 2.03}, "dipole_e_Å": -0.03}, {"state": "the path's start", "is": "a minimum", "energy_eV": -0.7, "lengths_Å": {"Si49–O82": 3.41, "O85–H83": 1.84, "Si42–H86": 4.56, "O82–H83": 0.98, "O85–H86": 0.96, "Si49–Si42": 2.36}}, {"state": "the saddle", "is": "a saddle", "energy_eV": 0.54, "lengths_Å": {"Si49–O82": 1.71, "O85–H83": 1.04, "Si42–H86": 1.92, "O82–H83": 1.44, "O85–H86": 1.13, "Si49–Si42": 3.48}, "angles_deg": {"H83–O82–Si49": 125, "Si42–Si49–O82": 78, "O82–H83–O85": 157, "H86–O85–H83": 94, "O85–H86–Si42": 161, "Si49–Si42–H86": 65}, "imaginary_wavenumber_per_cm": 290, "stiff_vibrations_per_cm": [1554, 1606, 2053, 2062, 2559, 3443, 3739, 3772], "bonded_neighbours_Å": {"Si42": "Si37 2.35, Si34 2.37, Ge50 2.41", "Si49": "O80 1.67, O82 1.71, Ge52 2.42, Ge41 2.46", "O82": "H84 0.97, Si49 1.71", "H83": "O85 1.04", "O85": "H87 0.98, H83 1.04, H86 1.13", "H86": "O85 1.13"}, "hirshfeld_charges_e": {"Si42": -0.08, "Si49": 0.29, "O82": -0.23, "H83": 0.13, "O85": -0.13, "H86": 0.06}, "gap_eV": {"r²SCAN+rVV10": 1.46, "HSE06-D3(BJ)": 1.85}, "dipole_e_Å": 0.35}, {"state": "the path's end", "is": "a minimum", "energy_eV": -0.95, "lengths_Å": {"Si49–O82": 1.66, "O85–H83": 0.97, "Si42–H86": 1.49, "O82–H83": 1.82, "O85–H86": 3.06, "Si49–Si42": 3.7}, "stiff_vibrations_per_cm": [1648, 2058, 2122, 2156, 3567, 3775, 3779, 3786], "bonded_neighbours_Å": {"Si42": "H86 1.49, Si37 2.34, Si34 2.35, Ge50 2.39", "Si49": "O80 1.66, O82 1.66, Ge52 2.43, Ge41 2.47", "O82": "H84 0.97, Si49 1.66", "H83": "O85 0.97", "O85": "H87 0.96, H83 0.97", "H86": "Si42 1.49"}, "hirshfeld_charges_e": {"Si42": 0.07, "Si49": 0.32, "O82": -0.25, "H83": 0.1, "O85": -0.28, "H86": -0.09}, "gap_eV": {"r²SCAN+rVV10": 1.74, "HSE06-D3(BJ)": 2.14}, "dipole_e_Å": 0.13}, {"state": "the surface after the step", "is": "a minimum", "lengths_Å": {"Si49–O82": 1.65, "Si42–H86": 1.49, "Si49–Si42": 3.67}, "stiff_vibrations_per_cm": [2056, 2102, 2175, 3797, 3803], "bonded_neighbours_Å": {"Si42": "H86 1.49, Si37 2.34, Si34 2.35, Ge50 2.40", "Si49": "O82 1.65, O80 1.66, Ge52 2.44, Ge41 2.47", "O82": "H84 0.96, Si49 1.65", "H86": "Si42 1.49"}, "hirshfeld_charges_e": {"Si42": 0.06, "Si49": 0.32, "O82": -0.29, "H86": -0.09}, "gap_eV": {"r²SCAN+rVV10": 1.75, "HSE06-D3(BJ)": 2.15}, "band_edges_from_the_vacuum_eV": {"r²SCAN+rVV10": {"highest_filled": -4.94, "lowest_empty": -3.19}, "HSE06-D3(BJ)": {"highest_filled": -5.18, "lowest_empty": -3.03}}, "dipole_e_Å": 0.09}, {"state": "the leaving gas", "is": "a molecule of H₂O", "lengths_Å": {"O85–H83": 0.96}, "stiff_vibrations_per_cm": [1637, 3786, 3889], "bonded_neighbours_Å": {"H83": "O85 0.96", "O85": "H83 0.96, H87 0.96"}, "hirshfeld_charges_e": {"H83": 0.15, "O85": -0.31}, "homo_lumo_gap_eV": {"r²SCAN+rVV10": 7.19, "HSE06-D3(BJ)": 7.96}}]}, "structures": {"about": "Positions in Å of the reacting groups and the atoms that hold them, with the vacuum along +z. The minima and saddles are r²SCAN+rVV10's. The slab is periodic in its plane, so two bonded atoms may be printed a cell apart.", "the path's start": "Si34 5.54 8.30 12.66; Si37 8.27 5.54 12.40; Ge41 4.23 4.07 13.91; Si42 6.99 6.85 13.90; Si49 6.02 5.08 15.13; Ge50 8.83 7.79 15.15; Ge52 7.75 3.33 15.20; O80 5.42 5.56 16.63; O82 8.39 5.63 17.51; H83 7.84 6.32 17.93; H84 8.18 4.83 17.98; O85 6.42 7.39 18.44; H86 6.41 8.31 18.17; H87 5.91 6.91 17.77", "the saddle": "Si34 5.61 8.32 12.59; Si37 8.18 5.54 12.44; Ge41 4.27 4.04 14.14; Si42 6.87 6.82 13.92; Si49 5.94 4.15 15.95; Ge50 8.75 7.79 15.08; Ge52 7.98 3.08 15.24; O80 5.45 3.09 17.14; O82 5.99 5.45 17.06; H83 5.44 6.76 16.82; H84 5.91 5.08 17.95; O85 5.24 7.64 16.31; H86 5.64 7.25 15.33; H87 4.28 7.83 16.24", "the path's end": "Si34 5.54 8.37 12.59; Si37 8.26 5.54 12.35; Ge41 4.24 4.03 14.13; Si42 7.02 6.96 13.75; Si49 5.88 4.23 15.96; Ge50 8.78 7.79 15.14; Ge52 7.92 3.13 15.24; O80 5.38 3.26 17.22; O82 5.99 5.66 16.82; H83 5.70 7.42 16.50; H84 5.92 5.49 17.76; O85 5.56 8.38 16.37; H86 6.13 6.03 14.50; H87 4.67 8.54 16.68"}, "run_times": ["relaxations with the learned potential PET-MAD and D3(BJ) (81 atoms): 56 s on 8 vCPUs (AMD EPYC).", "search for the step's paths with the learned potential PET-MAD and D3(BJ) (87 atoms): 1,881 s on 16 vCPUs (Intel Xeon).", "starts for a second search with the learned potential PET-MAD and D3(BJ) (87 atoms): 189 s on 8 vCPUs (Intel Xeon).", "searches for saddles and their ends with a learned potential, and not DFT (87 atoms): 59 s on one shared H100.", "single points on a second search's paths with the learned potential PET-MAD and D3(BJ) (87 atoms): 283 s on 4 vCPUs (AMD EPYC).", "search for the lowest product with the learned potential PET-MAD and D3(BJ), 2 runs (84 to 87 atoms): 276 to 300 s each on 16 vCPUs (AMD EPYC).", "first guesses at the step's saddles with the learned potential PET-MAD and D3(BJ) (84 atoms): 271 s on 16 vCPUs (AMD EPYC).", "relaxations with a learned potential, and not DFT (84 atoms): 28 s on one shared H100.", "checks of the proposed structures with the learned potential PET-MAD and D3(BJ) (84 atoms): 13 s on 8 vCPUs (AMD EPYC).", "search for adsorbed complexes with the learned potential PET-MAD and D3(BJ), 2 runs (87 atoms): 565 to 690 s each on 16 vCPUs (AMD EPYC).", "single points of a molecule or a capped cluster in HSE06-D3(BJ), ωB97M-V, r²SCAN+rVV10, in a triple-zeta basis, in PySCF, 5 runs (26 to 32 atoms): 243 to 489 s each on 16 vCPUs (AMD EPYC, Intel Xeon).", "single points of a molecule or a capped cluster in HSE06-D3(BJ), ωB97M-V, r²SCAN+rVV10, in a triple-zeta basis, in PySCF, 2 runs (3 atoms): 8 to 12 s each on 8 vCPUs (AMD EPYC)."]}